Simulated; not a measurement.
{"formula": "Nb12RuAl3", "space_group": "Pmmm", "property": "optical response and colour of a metal", "method": {"name": "r²SCAN", "program": "dft", "known_error": "In our tests on 21 metals, its reflectance near 633 nm missed the measured one by 4 percentage points in the median, but by 19 to 28 in copper, TiN and AuAl₂, and in an earlier test by 38 in VN."}, "notes": ["The spectrum is that of independent particles, without local fields or spin–orbit coupling. The free electrons' damping isn't calculated, but taken as 0.1 eV. The transitions between bands are smeared by 0.1 eV, and their lifetimes, which would smooth peaks and dips, are left out.", "A reflectance is a flat surface's at normal incidence, and the colour is that of its mirror reflection in daylight. They and ε are means over polarisations. The film is free-standing and has that mean ε, and the sunlight is AM1.5G. The sphere is far smaller than the wavelength, and a value for a range is a mean over photon energy.", "The lowest plasmon is taken as the first energy at which ε₁ rises through zero with an ε₂ under 2, or under 5 if that zero is sharp. The strongest peak of energy loss can lie far higher. Over 8 eV ε₁ often grazes zero, so the plasmon can be many eV wide, and another zero could have counted. Its energy hasn't been tested against measurement."], "values": {"unscreened_plasma_energy_of_free_electrons_eV": 2.94, "least_unscreened_plasma_energy_over_polarisations_eV": 2.67, "polarisation_of_plasmon_and_onset": "along b", "lowest_plasmon_eV": 19.63, "interband_onset_eV": null, "reflectance_percent": {"450 nm": 59, "550 nm": 64, "633 nm": 65, "650 nm": 66}, "permittivity_at_633_nm": {"ε1": -7.9, "ε2": 32}, "interband_ε2": {"0.5 eV": 134, "0.75 eV": 74, "1 eV": 58, "1.25 eV": 50, "1.5 eV": 41, "2 eV": 31, "3 eV": 19, "5 eV": 11}, "plasmonic_quality_−ε1/ε2_at_633_nm": 0.25, "colour_CIELAB": {"L*": 84, "a*": 0, "b*": 4, "C*": 4}, "sunlight_absorbed_by_an_opaque_piece_percent": 33, "daylight_through_a_10_nm_film_percent": 15, "width_of_hyperbolic_range_eV": 0.0, "absorption_of_a_small_sphere_in_water_um2_per_um3": {"400 to 700 nm": 11, "700 to 1350 nm": 3.2}, "mean_interband_ε2_from_800_to_2500_nm": 65}, "structure": {"cell": {"a": 5.174, "b": 5.162, "c": 10.354}, "sites": [["Nb", "2m", 0, 0.2544, 0], ["Nb", "2n", 0, 0.2477, 0.5], ["Nb", "2s", 0.5, 0, 0.1194], ["Nb", "2s", 0.5, 0, 0.3711], ["Nb", "4x", 0.254, 0.5, 0.2468], ["Ru", "1f", 0.5, 0.5, 0], ["Al", "1h", 0.5, 0.5, 0.5], ["Al", "2q", 0, 0, 0.252]], "relaxed_in": "r²SCAN", "starting_structure": "a calculated one from the Alexandria database"}, "ground_state": {"method": "r²SCAN", "program": "dft", "energy_above_hull_meV_per_atom": 13, "magnetic_order": "none"}, "notes_on_the_results": {"notes": ["The free electrons' plasma energy is 2.94 eV (2.9 along a, 3.3 along b and 2.7 along c). The plasmon is given for light polarised along b, where the crystal conducts best. With the transitions between bands, the lowest plasmon lies at 19.63 eV, where that polarisation's ε₁ rises through zero and ε₂, with the free electrons' part, is 0.59.", "For light polarised along b, the ε₂ of the transitions between bands is already over 1 at 0.3 eV, the lowest energy that is looked at, so no onset is given. A clear window, in which it stays under 1 just above the plasmon, is looked for only where the plasmon lies under 5 eV.", "The absorption of a small sphere of it in water has no strong, clear peak between 0.5 and 5 eV, but rises to 48 μm² per μm³ by 5 eV. The sphere's plasmon needs ε₁ near −3.5 and a small ε₂."]}, "run_times": {"this_property": ["r²SCAN single point with independent-particle optics (16 atoms, 216 k-points, 239 bands, k·p interpolation between the k-points): 8.8 min on 4 vCPUs (Intel Xeon)."]}}